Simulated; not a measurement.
{"formula": "Ta3Mn4Ga", "space_group": "P4/mmm", "property": "plasma frequency and Fermi velocity", "method": {"name": "r²SCAN", "program": "The DFT code and BoltzTraP2 26.3.1", "known_error": "In our tests on 28 metals, its plasma frequencies missed the measured ones by 13% in the median and were mostly too high, most of all in the magnets Fe and FeSn, at 1.7 and 2.6 times the measured."}, "notes": ["BoltzTraP2 interpolated the bands from 180 irreducible k-points. The sums over the Fermi surface are at 300 K, without spin–orbit coupling. The plasma frequency is Drude's, unscreened. All electrons are taken to have one mean free path λ, which isn't calculated. Correlations that make electrons heavier are left out.", "These are the figures of the magnetic order that is given, and can change much with that order.", "The remaining notes are on the crystal's structure and ground state.", "r²SCAN can give a metal moments that are too large, or that the real one lacks, and can choose the wrong order.", "r²SCAN's large moments on Mn made several metals' volumes over 5% too large in our tests."], "caution": "The crystal's structure or ground state is in some doubt; see the notes after the results.", "structure": {"cell": {"a": 3.061, "c": 12.425}, "sites": [["Ta", "1a", 0, 0, 0], ["Ta", "2g", 0, 0, 0.2437], ["Mn", "2h", 0.5, 0.5, 0.1231], ["Mn", "2h", 0.5, 0.5, 0.3784], ["Ga", "1b", 0, 0, 0.5]], "relaxed_in": "r²SCAN", "starting_structure": "a calculated one from the Alexandria database"}, "values": {"plasma_frequency_eV": 3.66, "rms_fermi_velocity_1e5_m_per_s": 4.83, "resistivity_times_mean_free_path_1e-16_ohm_m2": 18.8, "lowest_plasma_frequency_eV": 1.37, "highest_plasma_frequency_eV": 4.38, "resistivity_times_mean_free_path_along_best_axis_1e-16_ohm_m2": 13.3, "resistivity_times_mean_free_path_along_worst_axis_1e-16_ohm_m2": 113, "spin_polarisation_of_current_percent": -1}, "ground_state": {"method": "r²SCAN", "program": "dft", "energy_above_hull_meV_per_atom": 64, "magnetic_order": "ferromagnetic", "kind_of_order_is_decided_in_this_method": false}, "notes_on_the_results": {"notes": ["The plasma frequency is 4.38 eV in the ab plane and 1.37 along c, with a root mean square of 3.66.", "The resistivity times λ is 13.3 × 10⁻¹⁶ Ω m² in the ab plane and 113 along c, with a harmonic mean of 18.8.", "The mean plasma frequency is 2.58 eV for the majority spin and 2.60 eV for the minority spin, which add in squares. In these sums the two spins have 0.13 and 0.19 states per eV and atom, with root-mean-square velocities of 5.37 and 4.43 × 10⁵ m/s. With one relaxation time, the current's spin polarisation is 1%, in favour of the minority spin.", "The remaining notes are on the crystal's structure and ground state.", "The magnetic order is undecided, since the lowest states are too close to rank with confidence."]}, "run_times": {"this_property": ["r²SCAN single point with band energies, 3 runs (8 atoms, 784 k-points, spin-polarised): from 13 s (bands at 84 k-points) to 26 s (bands at 320 k-points) on 16 vCPUs (AMD EPYC), summing to 56 s.", "BoltzTraP2, band interpolation and Boltzmann transport, 2 runs (8 atoms, 10 bands): 10 s (84 irreducible k-points) and 13 s (180 irreducible k-points) on 4 vCPUs (AMD EPYC).", "Together these used 16 vCPU-minutes."]}}